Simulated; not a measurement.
{"formula": "Li4TcH6", "space_group": "C2/c", "property": "relaxed structure and formation energy", "method": {"name": "r²SCAN", "program": "dft", "known_error": "On compounds other than oxides and halides in our tests, it missed measured formation enthalpies by 0.06 eV per atom and volumes by 1.6% on average. Its competing phases and elements may have used any of our builds. Put on one zero, their energies agreed within 0.13 meV per atom in nine of ten, but about one magnetic run in fifty ended in another state."}, "notes": ["A learned potential took the relaxation's first steps, and DFT finished it. No distortion of lower symmetry was looked for, except any that an order of spins or orbitals brings, so the crystal may be unstable against one.", "The hull is built from a list of measured and predicted phases of these elements, in the same method. Most of those were relaxed by a learned potential and then loosely by DFT, which in a few left the potential's cell as it was.", "In our tests the cohesive energies of 22 transition metals missed by 0.4 eV per atom on average, and a compound carries its elements' errors in proportion.", "The density takes Tc's mass number as 98.", "The formation energy leaves out zero-point energy, which matters with so much hydrogen.", "A label such as Li1 counts that element's sites, in the structure's order.", "The formation energy is relative to bcc Li, hcp Tc and H₂ molecules.", "Technetium has no stable isotope, so this crystal is radioactive.", "r²SCAN can choose the wrong magnetic order, or give one to a crystal that really has none."], "caution": "Some of these results are doubtful; see the notes after them.", "values": {"formation_energy_eV_per_atom": -0.337, "energy_above_hull_meV_per_atom": 47, "cohesive_energy_eV_per_atom": 2.75, "band_gap_eV": 0.51, "gap_is_direct": false, "least_direct_gap_eV": 0.57, "density_g_per_cm3": 2.25, "volume_Å3_per_atom": 8.83, "magnetic_order": "ferromagnetic", "kind_of_order_is_decided_in_this_method": false, "net_moment_μB_per_formula_unit": 1.0, "dimensions_of_bonding": 3, "is_polar": false, "nearest_neighbours_Å": {"Tc–H": 1.77, "Li–H": 1.98}, "neighbours": {"Li1": "8 H at 2.07 to 2.39 Å", "Li2": "6 H (2 at 1.98, 2 at 2.03 and 2 at 2.06 Å)", "Li3": "6 H at 1.98 to 2.30 Å", "Tc": "6 H at 1.77 Å [TcH₆ octahedron, angles 86 to 94°]", "H1": "1 Tc at 1.77 Å and 5 Li at 2.03 to 2.39 Å", "H2 and H3": "1 Tc at 1.77 Å and 4 Li at 1.98 to 2.30 Å"}, "shortest_distances_of_other_pairs_Å": {"Li–Tc": 2.5, "Li–Li": 2.88}, "lowest_mixture_of_other_formulas": [{"formula": "Li4TcH5", "space_group": "I4/m", "share_of_atoms": 0.682, "formation_energy_eV_per_atom": -0.403, "structure_is_from": "Alexandria"}, {"formula": "Li3TcH8", "space_group": "Cm", "share_of_atoms": 0.273, "formation_energy_eV_per_atom": -0.323, "structure_is_by_analogy": true}, {"formula": "LiH", "space_group": "Fm-3m", "share_of_atoms": 0.045, "formation_energy_eV_per_atom": -0.468, "structure_is_from": "the Materials Project"}], "energy_above_that_mixture_meV_per_atom": 47}, "structure": {"cell": {"a": 8.294, "b": 8.154, "c": 5.746, "beta": 91.15}, "sites": [["Li", "4e", 0, 0.1194, 0.25], ["Li", "4e", 0, 0.7611, 0.25], ["Li", "8f", 0.1715, 0.4234, 0.4076], ["Tc", "4c", 0.25, 0.25, 0], ["H", "8f", 0.0705, 0.362, 0.0414], ["H", "8f", 0.1222, 0.0797, 0.9441], ["H", "8f", 0.2397, 0.2887, 0.6971]], "relaxed_in": "r²SCAN", "before_relaxation": {"source": "a guess, made by putting other elements into another crystal's structure, and relaxing or resizing it with learned potentials", "space_group": "R-3c", "cell": {"a": 8.289, "c": 9.749}, "sites": [["Li", "6a", 0, 0, 0.25], ["Li", "18e", 0.3536, 0, 0.25], ["Tc", "6b", 0, 0, 0], ["H", "36f", 0.0701, 0.1963, 0.3987]]}}, "notes_on_the_results": {"notes": ["The crystal's relaxation began in space group R-3c with 22 atoms in the primitive cell, and didn't keep that symmetry.", "Through its 8 H, Li1 shares faces with 2 Li and 2 Tc, edges with 7 Li, and corners with 6 Li and 2 Tc. Through its 6 H, Li2 shares faces with 2 Tc, edges with 5 Li, and corners with 10 Li (Li–H–Li 103 to 163°). Through its 6 H, Li3 shares a face with 1 Li, edges with 5 Li and 2 Tc, and corners with 8 Li (Li–H–Li 91 to 168°) and 2 Tc. Through its 6 H, Tc shares faces with 4 Li, edges with 4 Li, and corners with 6 Li.", "Another structure of this formula, one built by analogy with a form of Li₄RuH₆, in space group R-3c, lies 3 meV per atom above the crystal, which counts as a tie, and has nearly the same volume.", "The magnetic order is undecided, since the lowest states are too close to rank with confidence.", "The gap depends on the order: in r²SCAN and on the same k-points, another state, with opposed spins and no net moment, has a gap that is 0.21 eV wider.", "The band gap is indirect, from a point near k = (0.71, 0, −0.45) to the zone-boundary point k = (1, 0, 0). Both edges of the gap belong to the minority spin. The least direct gap within one spin lies at the zone-boundary point k = (1, 0, 0). Here k is in the reciprocal axes of the conventional cell.", "Without a U, the gap in r²SCAN of a compound with moments on an open d shell can be several times too narrow."]}, "run_times": {"relaxation_and_ground_state": ["The learned potential PET-MAD, first guess at the structure, which DFT may not use (22 atoms): 10 s on 4 vCPUs (AMD EPYC).", "r²SCAN single point, 2 runs (22 atoms): 10 s (54 k-points, spin-polarised) and 10 s (196 k-points, light settings) on 4 vCPUs (Intel Xeon).", "r²SCAN single point, 12 runs (spin-polarised): from 4 s (22 atoms, 196 k-points, light settings) to 32 s (44 atoms, 128 k-points) on 16 vCPUs, summing to 3.4 min.", "r²SCAN relaxation, 3 runs (spin-polarised): from 31 s (44 atoms, 48 k-points, 10 steps) to 82 s (44 atoms, 48 k-points, 14 steps) on 16 vCPUs (Intel Xeon), summing to 2.5 min.", "r²SCAN single point (22 atoms, 196 k-points, spin-polarised, light settings): 13 s on 16 vCPUs (Intel Xeon).", "r²SCAN single point with band energies, 2 runs (22 atoms, 200 k-points, spin-polarised): 14 s (bands at 20 k-points) and 19 s (bands at 188 k-points) on 16 vCPUs (Intel Xeon).", "Together these used 1.8 vCPU-hours."]}}